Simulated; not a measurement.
{"formula": "La3AgZn3", "space_group": "Imm2", "property": "relaxed structure and formation energy", "method": {"name": "r²SCAN", "program": "dft", "known_error": "On alloys and other crystals with few anions or none in our tests, it missed measured formation enthalpies by 0.05 eV per atom and volumes by 1.5% on average. Its competing phases and elements may have used any of our builds. Put on one zero, their energies agreed within 0.13 meV per atom in nine of ten, but about one magnetic run in fifty ended in another state."}, "notes": ["The hull is built from a list of measured and predicted phases of these elements, in the same method. Most of those were relaxed by a learned potential and then loosely by DFT, which in a few left the potential's cell as it was.", "In our tests the cohesive energies of 22 transition metals missed by 0.4 eV per atom on average, and a compound carries its elements' errors in proportion.", "The states at the Fermi level are averaged over about 0.1 eV.", "A label such as La1 counts that element's sites, in the structure's order.", "The formation energy is relative to double hcp La, fcc Ag and hcp Zn.", "Our list of phases has no other structure of this formula, so none was compared."], "values": {"formation_energy_eV_per_atom": -0.309, "energy_above_hull_meV_per_atom": 34, "cohesive_energy_eV_per_atom": 3.03, "band_gap_eV": 0.0, "states_at_fermi_level_per_eV_per_atom": 0.9, "unenhanced_sommerfeld_coefficient_mJ_per_K2_per_mol_of_atoms": 2.13, "density_g_per_cm3": 6.73, "volume_Å3_per_atom": 25.42, "magnetic_order": "none", "dimensions_of_bonding": 3, "is_polar": true, "nearest_neighbours_Å": {"Zn–Zn": 2.69, "Ag–Zn": 2.71, "La–Zn": 3.15}, "neighbours": {"La1": "7 Zn (2 at 3.15, 4 at 3.19 and 1 at 3.51 Å) and 6 La (2 at 3.77 and 4 at 3.83 Å)", "La2": "5 Zn (4 at 3.18 and 1 at 3.55 Å), 2 Ag at 3.22 Å and 6 La (2 at 3.77 and 4 at 3.83 Å)", "La3": "8 Zn (4 at 3.27, 2 at 3.32 and 2 at 3.42 Å), 4 Ag at 3.27 Å and 2 La at 3.77 Å", "Ag": "3 Zn (1 at 2.71 and 2 at 2.75 Å) and 6 La (2 at 3.22 and 4 at 3.27 Å)", "Zn1": "2 Zn at 2.69 Å (118° apart) and 7 La (4 at 3.19, 2 at 3.32 and 1 at 3.55 Å)", "Zn2": "2 Ag at 2.75 Å (114° apart) and 7 La (4 at 3.18, 2 at 3.42 and 1 at 3.51 Å)", "Zn3": "2 Zn at 2.69 Å, 1 Ag at 2.71 Å and 6 La (2 at 3.15 and 4 at 3.27 Å)"}, "shortest_distances_of_other_pairs_Å": {"Ag–Ag": 3.77}, "lowest_mixture_of_other_formulas": [{"formula": "La3AgZn2", "space_group": "P4/mmm", "share_of_atoms": 0.571, "formation_energy_eV_per_atom": -0.312, "structure_is_from": "Alexandria"}, {"formula": "LaZn2", "space_group": "Imma", "share_of_atoms": 0.286, "formation_energy_eV_per_atom": -0.4, "structure_is_from": "the Materials Project"}, {"formula": "LaAgZn", "space_group": "Imm2", "share_of_atoms": 0.143, "formation_energy_eV_per_atom": -0.352, "structure_is_by_analogy": true}], "energy_above_that_mixture_meV_per_atom": 34}, "structure": {"cell": {"a": 3.767, "b": 4.611, "c": 20.488}, "sites": [["La", "2a", 0, 0, 0], ["La", "2a", 0, 0, 0.3828], ["La", "2b", 0, 0.5, 0.1891], ["Ag", "2b", 0, 0.5, 0.7554], ["Zn", "2a", 0, 0, 0.556], ["Zn", "2a", 0, 0, 0.8285], ["Zn", "2b", 0, 0.5, 0.6233]], "relaxed_in": "r²SCAN", "before_relaxation": {"source": "a calculated one from the Alexandria database", "space_group": "Imm2", "cell": {"a": 3.741, "b": 4.649, "c": 20.617}, "sites": [["La", "2a", 0, 0, 0], ["La", "2a", 0, 0, 0.3843], ["La", "2b", 0, 0.5, 0.1891], ["Ag", "2b", 0, 0.5, 0.7562], ["Zn", "2a", 0, 0, 0.5551], ["Zn", "2a", 0, 0, 0.8306], ["Zn", "2b", 0, 0.5, 0.6239]]}}, "notes_on_the_results": {"notes": ["DFT reaches this structure both by itself and after a learned potential has taken the relaxation's first steps. No distortion of lower symmetry was looked for, except any that an order of spins or orbitals brings, so the crystal may be unstable against one.", "No lower state came from starting with parallel or opposed spins. The relaxation ended with a net 0.20 μB in its cell of 7 atoms, which counts as only a trace, so the final run had no spin."]}, "run_times": {"relaxation_and_ground_state": ["The learned potential PET-MAD, first guess at the structure, which DFT may not use (7 atoms): 19 s on 4 vCPUs (Intel Xeon).", "r²SCAN single point, 10 runs (7 atoms): from 25 s (200 k-points, light settings) to 3.0 min (200 k-points, spin-polarised, light settings) on 4 vCPUs (Intel Xeon), summing to 15 min.", "r²SCAN single point, 2 runs (14 atoms, 100 k-points, spin-polarised, light settings): 87 s to 2.7 min each on 16 vCPUs (Intel Xeon).", "r²SCAN relaxation, 5 runs (7 atoms, 200 k-points, spin-polarised): from 19 s (3 steps) to 41 s (7 steps) on 16 vCPUs (AMD EPYC), summing to 2.3 min.", "r²SCAN relaxation (7 atoms, 80 k-points, spin-polarised, 3 steps): 1.9 min on 4 vCPUs (Intel Xeon).", "r²SCAN single point with band energies (7 atoms, 336 k-points, bands at 239 k-points): 12 s on 16 vCPUs (AMD EPYC).", "Together these used 2.9 vCPU-hours."]}}